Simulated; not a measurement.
{"formula": "KBO2", "space_group": "R-3c", "property": "relaxed structure and formation energy", "method": {"name": "r²SCAN", "program": "dft", "known_error": "On oxides and halides in our tests, it missed measured formation enthalpies by 0.07 eV per atom and volumes by 1% on average. Its competing phases and elements may have used any of our builds. Put on one zero, their energies agreed within 0.13 meV per atom in nine of ten, but about one magnetic run in fifty ended in another state."}, "notes": ["A learned potential took the relaxation's first steps, and DFT finished it. No distortion of lower symmetry was looked for, except any that an order of spins or orbitals brings, so the crystal may be unstable against one.", "The hull is built from a list of measured and predicted phases of these elements, in the same method. Most of those were relaxed by a learned potential and then loosely by DFT, which in a few left the potential's cell as it was.", "A label such as O1 counts that element's sites, in the structure's order.", "The formation energy is relative to bcc K, α-rhombohedral B and O₂ molecules.", "Our list of phases has no other structure of this formula, so none was compared.", "The gap in r²SCAN is typically 20 to 30% too narrow, by our tests."], "structure": {"cell": {"a": 12.755, "c": 7.241}, "sites": [["K", "18e", 0.4391, 0, 0.25], ["B", "18e", 0.1132, 0, 0.25], ["O", "18e", 0.2163, 0, 0.25], ["O", "18e", 0.8917, 0, 0.25]], "relaxed_in": "r²SCAN", "before_relaxation": {"source": "a measured one from the Crystallography Open Database", "space_group": "R-3c", "cell": {"a": 12.76, "c": 7.34}, "sites": [["K", "18e", 0.4387, 0, 0.25], ["B", "18e", 0.1111, 0, 0.25], ["O", "18e", 0.2157, 0, 0.25], ["O", "18e", 0.8916, 0, 0.25]]}}, "values": {"formation_energy_eV_per_atom": -2.467, "energy_above_hull_meV_per_atom": 0, "cohesive_energy_eV_per_atom": 5.65, "band_gap_eV": 4.8, "gap_is_direct": true, "least_direct_gap_eV": 4.8, "density_g_per_cm3": 2.4, "volume_Å3_per_atom": 14.17, "magnetic_order": "none", "dimensions_of_bonding": 3, "is_polar": false, "nearest_neighbours_Å": {"B–O": 1.31, "K–O": 2.76}, "neighbours": {"K": "7 O at 2.76 to 2.84 Å", "B": "3 O (1 at 1.31 and 2 at 1.41 Å)", "O1": "1 B at 1.31 Å and 5 K (2 at 2.79, 2 at 2.80 and 1 at 2.84 Å)", "O2": "2 B at 1.41 Å (124° apart) and 2 K at 2.76 Å"}, "shortest_distances_of_other_pairs_Å": {"K–B": 3.1, "K–K": 3.36}, "lowest_mixture_of_other_formulas": [{"formula": "K2B4O7", "space_group": "P-1", "share_of_atoms": 0.542, "formation_energy_eV_per_atom": -2.569, "structure_is_from": "the Materials Project"}, {"formula": "K4B2O5", "space_group": "C2/c", "share_of_atoms": 0.458, "formation_energy_eV_per_atom": -2.24, "structure_is_by_analogy": true}], "energy_above_that_mixture_meV_per_atom": -49}, "measured": ["Measured at an unlisted temperature: a = 12.760 Å and c = 7.340 Å (Schneider and Carpenter, Acta Crystallographica B 26, 1189, 1970; COD 2106433). The relaxed volume is 1.4% smaller. In the measured cell, the relaxed fractional coordinates put every atom within 0.03 Å of its measured place.", "The measured melting point is 1220 K (quoted by Farber et al., 1985).", "The measured heat capacity is 16.68 J/(K·mol of atoms), at 298.15 K (quoted by the CRC Handbook of Chemistry and Physics, 2000).", "The measured standard entropy is 20 J/(K·mol of atoms), at 298.15 K (quoted by the CRC Handbook of Chemistry and Physics, 2000).", "The measured heat of fusion is 8 ± 1 kJ per mole of atoms, at 1,220 K, by effusion mass spectrometry (Farber et al., 1985).", "Measured: density 2.3 g/cm³ (298 K).", "Measured: formation enthalpy -994.96 kJ/mol (298 K).", "Measured: formation enthalpy -981.6 kJ/mol (298.15 K).", "Measured: volume 14.37 Å³/atom (diffraction)."], "notes_on_the_results": {"notes": ["Through its 3 O, B shares corners with 2 B (B–O–B 124°). That count leaves out K.", "The relaxed crystal is itself among the listed phases, one from the Materials Project, and the Materials Project or the COD lists a sample in its space group.", "No moments survive from a start with parallel spins.", "The band gap is direct, at Γ."]}, "run_times": {"relaxation_and_ground_state": ["r²SCAN single point, 2 runs (24 atoms): 15 s (28 k-points, spin-polarised) and 16 s (5×5×5 k-mesh) on 4 vCPUs (AMD EPYC).", "r²SCAN relaxation (24 atoms, 28 k-points, 5 steps): 17 s on 4 vCPUs (AMD EPYC).", "r²SCAN single point with band energies (24 atoms, 28 k-points, bands at 44 k-points): 8 s on 16 vCPUs (AMD EPYC).", "r²SCAN single point with band energies (24 atoms, 28 k-points, bands at 3 k-points): 9 s on 4 vCPUs (AMD EPYC).", "Together these used 5.9 vCPU-minutes."]}}